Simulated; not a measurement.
{"formula": "C12H8F3N3O", "space_group": "P-1", "property": "Bader charges", "method": {"name": "r²SCAN+rVV10, with Bader's analysis of the density", "program": "our DFT code", "known_error": "In our tests on over 100 crystals, our DFT code's and VASP's mean charges of an element differed by 0.01 e in the median, and by about 0.3 e at most, in perchlorates, where our DFT code's match a calculation with all the electrons."}, "notes": ["Sites are numbered by element in the order of the structure's list, and are given only where an element's atoms differ by 0.05 e or more.", "A Bader charge is not an oxidation state: in a salt it's usually smaller, and in an alloy it also counts how the atoms share the space.", "Our own script averages the atoms' charges, and gives any maximum of the density on a bond between two like atoms of a non-metal or metalloid to those atoms.", "The remaining notes are on the crystal's structure and ground state.", "In a crystal of molecules, the gap in r²SCAN+rVV10 was typically 35 to 45% narrower than by G₀W₀ in our tests."], "values": {"mean_charges_e": {"C": 0.5, "H": 0.15, "O": -1.22, "N": -1.29, "F": -0.68}, "charges_of_unlike_sites_e": {"C1": -0.02, "C2": 0.55, "C3": 0.0, "C4": 0.38, "C5": 0.55, "C6": 1.53, "C7": 0.57, "C8": -0.01, "C9": 1.82, "C10": -0.01, "C11": 0.58, "C12": -0.02, "H1": 0.09, "H2": 0.47, "H3": 0.12, "H4": 0.11, "H5": 0.11, "H6": 0.08, "H7": 0.1, "H8": 0.12, "N1": -1.29, "N2": -1.33, "N3": -1.26}, "mean_basin_volumes_Å3": {"C": 8.8, "H": 5.3, "O": 16.6, "N": 15.2, "F": 15.0}}, "structure": {"cell": {"a": 5.845, "b": 7.312, "c": 13.097, "alpha": 79.22, "beta": 86.43, "gamma": 68.96}, "sites": [["C", "2i", 0.0092, 0.01, 0.2089], ["C", "2i", 0.0216, 0.5259, 0.2248], ["C", "2i", 0.0795, 0.908, 0.3089], ["C", "2i", 0.0984, 0.1164, 0.6187], ["C", "2i", 0.1771, 0.5928, 0.6396], ["C", "2i", 0.1789, 0.7047, 0.5319], ["C", "2i", 0.1964, 0.3938, 0.8324], ["C", "2i", 0.2366, 0.9092, 0.8198], ["C", "2i", 0.3078, 0.8117, 0.9296], ["C", "2i", 0.346, 0.0326, 0.6476], ["C", "2i", 0.3945, 0.5117, 0.6968], ["C", "2i", 0.4142, 0.93, 0.7472], ["H", "2i", 0.1485, 0.0224, 0.1525], ["H", "2i", 0.18, 0.2534, 0.4754], ["H", "2i", 0.1887, 0.544, 0.1916], ["H", "2i", 0.2016, 0.3136, 0.9112], ["H", "2i", 0.2706, 0.8436, 0.3301], ["H", "2i", 0.3935, 0.1357, 0.2319], ["H", "2i", 0.4835, 0.051, 0.5914], ["H", "2i", 0.4394, 0.4704, 0.3374], ["O", "2i", 0.3664, 0.7287, 0.4953], ["N", "2i", 0.0316, 0.4261, 0.3215], ["N", "2i", 0.0416, 0.2244, 0.5181], ["N", "2i", 0.405, 0.4117, 0.7936], ["F", "2i", 0.1655, 0.7087, 0.9731], ["F", "2i", 0.2865, 0.9479, 0.9908], ["F", "2i", 0.4579, 0.3137, 0.0614]], "relaxed_in": "r²SCAN+rVV10", "starting_structure": "a measured one from the Crystallography Open Database"}, "ground_state": {"method": "r²SCAN+rVV10", "program": "our DFT code", "energy_above_hull_meV_per_atom": 288, "magnetic_order": "none"}, "notes_on_the_results": {"notes": ["The remaining notes are on the crystal's structure and ground state.", "Its volume ends 5% smaller than in the measured structure from which it began. The calculation leaves out thermal and zero-point expansion."]}, "run_times": {"this_property": ["Our DFT code, r²SCAN+rVV10 single point with Bader charges (54 atoms, 96 k-points): 35 s on 16 vCPUs (AMD EPYC)."]}}